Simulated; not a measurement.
{"material": "amorphous Co₈₀B₂₀", "nominal_atomic_percent": {"B": 20, "Co": 80}, "how_its_cells_were_made": "The learned potential PET-OMat-S 1.0 cooled 4 melts of about 100 atoms (starting temperature 2400 to 2700 K) at 66 to 75 K/ps, with its pressure corrected to DFT's, to 45% of their starting temperature, and then to 300 K in a few ps. VASP, in r²SCAN at one k-point, with collinear spin from a ferromagnetic start, then relaxed each glass's atoms and volume at 0 K. So fast a quench leaves more disorder than a real glass has, and the composition may really crystallise or unmix.", "cell": "Number 2 of 4. One cell's values scatter about the glass's.", "atoms_in_the_cell": {"B": 20, "Co": 80}, "structure": {"method": "A learned potential's quench, relaxed in r²SCAN by VASP.", "cubic_cell_side_angstrom": 9.919, "positions_angstrom": {"B": [[6.68, 2.85, 4.74], [5.76, 1.04, 9.14], [1.28, 1.25, 1.6], [1.47, 8.03, 1.96], [7.17, 1.01, 8.16], [9.62, 0.26, 3.64], [9.47, 3.44, 3.4], [0.77, 3.86, 9.75], [9.74, 6.06, 7.48], [3.56, 6.68, 9.03], [8.59, 2.16, 8.12], [4.15, 3.82, 6.17], [0.79, 4.79, 8.25], [5.89, 9.2, 2.98], [0.68, 9.31, 9.08], [7.72, 6.76, 0.22], [6.31, 6.13, 6.68], [6.29, 5.07, 8.2], [8.27, 8.38, 7.28], [2.61, 2.0, 7.89]], "Co": [[2.22, 9.56, 0.63], [8.88, 3.18, 9.83], [4.75, 7.97, 7.54], [6.71, 8.88, 8.72], [8.88, 8.27, 9.45], [4.85, 2.56, 0.47], [2.17, 5.26, 9.85], [3.28, 1.56, 1.98], [5.66, 6.64, 9.65], [1.24, 9.61, 5.29], [3.49, 0.31, 6.63], [4.56, 2.54, 7.74], [9.73, 9.44, 1.44], [4.51, 8.61, 0.07], [5.25, 7.17, 2.86], [9.16, 1.9, 1.96], [0.41, 1.27, 9.74], [2.66, 8.58, 8.39], [5.71, 0.25, 7.0], [4.74, 6.64, 5.18], [5.15, 4.28, 4.28], [2.5, 2.67, 9.74], [4.5, 4.6, 9.47], [6.67, 2.92, 8.69], [3.94, 9.16, 2.38], [1.25, 4.46, 3.92], [4.96, 2.03, 5.48], [1.64, 9.76, 2.95], [6.9, 8.36, 1.22], [7.45, 1.96, 6.43], [6.89, 5.84, 4.66], [5.62, 0.48, 1.21], [8.73, 6.86, 5.83], [9.83, 1.77, 6.01], [0.64, 2.79, 7.96], [2.32, 2.52, 5.94], [0.39, 8.11, 7.35], [7.18, 4.81, 0.1], [3.46, 5.59, 3.28], [0.02, 8.11, 3.74], [8.44, 4.3, 7.66], [4.45, 5.64, 7.35], [2.02, 6.35, 7.61], [1.15, 3.26, 1.73], [9.21, 7.17, 1.71], [6.21, 4.06, 6.45], [3.41, 6.93, 1.24], [6.55, 0.4, 4.7], [6.98, 2.61, 1.29], [2.82, 8.01, 6.08], [1.4, 0.5, 7.55], [4.73, 8.94, 4.8], [3.78, 0.7, 9.05], [0.98, 1.96, 3.86], [2.89, 5.2, 5.52], [5.49, 2.08, 3.08], [9.18, 5.73, 3.78], [7.23, 6.13, 2.2], [8.98, 0.22, 7.84], [1.33, 6.0, 2.13], [3.22, 0.77, 4.34], [5.48, 4.67, 1.87], [9.51, 5.74, 9.57], [7.4, 3.9, 3.16], [2.64, 7.68, 3.74], [1.22, 7.45, 9.91], [6.67, 8.06, 6.1], [1.06, 6.73, 5.32], [7.9, 0.72, 0.15], [0.62, 4.53, 6.21], [3.21, 3.1, 3.83], [8.71, 9.49, 5.47], [2.71, 4.07, 7.75], [8.38, 1.82, 4.18], [7.64, 0.27, 2.58], [3.31, 4.07, 1.62], [9.17, 4.65, 1.71], [7.71, 6.6, 8.06], [8.48, 3.97, 5.3], [7.5, 8.02, 3.78]]}}, "density": {"method": "The volume that VASP's r²SCAN gave after the learned potential's quench.", "known_error": "Against 31 measured amorphous metals it was 3% high on average, and its root-mean-square error in a change was 9%.", "g_per_cm3": 8.39}}